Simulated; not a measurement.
{"material": "ZrO2 with Pb on 9.38% of the cation sites and compensating vacancies on 4.69% of the O sites, stress-free", "wanted": "its permittivity, stiffness and piezoelectric constants", "series": ["ZrO2 with 3 X on cation sites and 3 anion vacancies, in a cell of 32 formula units, stress-free: the element X changes", "Fluorite oxides with 3 Pb on cation sites and 3 anion vacancies, in a cell of 32 formula units, stress-free: the host changes", "ZrO2 with n Pb on cation sites and n anion vacancies, in a cell of 32 formula units, stress-free: the number n changes"], "method": "Plane-wave PAW DFT in our DFT code, at 0 K, in a neutral periodic cell of 32 formula units, Zr29Pb3O61, with a smooth cutoff centred at 570 eV (510 in HSE06). Structures were searched with the learned potential PET-MAD, and relaxed on the forces of r²SCAN+rVV10. The cations are in one fixed quasi-random arrangement. Vacancies and guest anions are on the lowest sites that a search of each stress-free phase found. The search for the tetragonal phase leans against forms in which Hf and Zr lose their eighth bond, so such a form can lie lower. The cell's edges are relaxed and its angles held, but for the monoclinic one. Values in r²SCAN, PBEsol, LDA and HSE06 are each relaxed again in that functional, on its own lattice. Gaps are between the last filled and the first empty level on four k-points that include Γ, after a search for lower electronic states. Optical permittivities and Born charges are by perturbation theory, on k-points that our DFT code refines. The ions' harmonic response, the stiffness and the Berry phases are by finite differences on the k-point (¼, ¼, ¼), and in HSE06 on those four points.", "definitions": "Permittivities are relative and at fixed strain, stiffnesses are at fixed field, and piezoelectric constants are the proper ones. All are those of one domain, with no part from moving walls, hopping defects or a change of phase. Axes 1, 2 and 3 are x, y and z, which lie along or near each cell's a, b and c. In the polar phase a is the long axis, and c points along the polarisation as counted from the fluorite structure. The tetragonal phase has a cell like the fluorite's, and its fourfold axis is that of its largest shift, which is usually a. d33f is along c, with the plane across it clamped. A mean is a third of the trace. The effective polar frequency is that at which one vibration with all the Born charges' strength would give the ions' part of the permittivity. The shifts are means along axis 3, for a field or a strain along it, and linearity is tested only there. Coordinations are Hoppe's effective ones.", "known_errors": ["Mean errors of r²SCAN+rVV10 against measurements at room temperature, with marks that were set beforehand: monoclinic and polar fluorites' static permittivity, 17% on 4 values (mark 25%); bulk yttria-stabilised zirconia's static permittivity, 21% on 4 values (mark 20%) and 44% on 1 change with doping, which misses; doped tetragonal and cubic films' static permittivity, 41% on 6 values (mark 25%), which misses; yttria-stabilised zirconia's optical permittivity, 9% on 1 value (mark 10%).", "For HfO2 and its alloys alone, the sizes were off by these amounts: static permittivity −31 to +145% (8 values).", "For ZrO2 and its alloys alone, the sizes were off by these amounts: static permittivity −11 to +27% (6 values); optical permittivity +9% (1 value).", "Laboratories differ by up to about half on these permittivities. Stiffnesses, piezoelectric constants, strained films and uncompensated vacancies weren't checked against measurements.", "Against denser k-meshes, in one or two doped cells, the semilocal permittivities, stiffnesses and e33 moved by 0.2% at most, and the shears' e by under 2%, but the one k-point splits tetragonal HfO2's two equal principal values by up to 6%.", "In 16 polar cells VASP, along our DFT code's patterns of shifts, differed on average by 2.9% in the ions' part of ε33, 3.7% in e33 and 0.6% in C33.", "In 3 doped hafnias, the standard deviation between two or three quasi-random arrangements was 0 to 2% in the monoclinic phase's mean static permittivity, 1 to 5% in the polar one's, 18 to 39% in the tetragonal one's and 7 to 43% in e33.", "In 5 doped zirconias, the standard deviation between two or three quasi-random arrangements was 0 to 1% in the monoclinic phase's mean static permittivity, 1 to 10% in the polar one's, 2 to 7% in the tetragonal one's and 3 to 32% in e33."], "doubts": ["Some of these results are doubtful; see the notes after them."], "phases": {"polar orthorhombic (Pca2₁)": {"mean_static_permittivity": {"r²SCAN+rVV10": 27.5, "r²SCAN": 28.9, "PBEsol": 29.6, "LDA": 27.4, "HSE06": 28.9}, "static_permittivity_11_22_33": {"r²SCAN+rVV10": [23.4, 26.4, 32.7], "r²SCAN": [24.0, 27.8, 35.0], "PBEsol": [24.8, 28.5, 35.4], "LDA": [23.2, 26.2, 32.6], "HSE06": [23.6, 27.4, 35.7]}, "mean_optical_permittivity": {"r²SCAN+rVV10": 5.19, "r²SCAN": 5.15, "PBEsol": 5.68, "LDA": 5.69, "HSE06": 4.78}, "e33_C_per_m2": {"r²SCAN+rVV10": -1.65, "r²SCAN": -1.6, "PBEsol": -1.84, "LDA": -1.98, "HSE06": -1.71}, "e31_C_per_m2": {"r²SCAN+rVV10": -1.78, "r²SCAN": -1.9, "PBEsol": -1.64, "LDA": -1.19, "HSE06": -1.71}, "e32_C_per_m2": {"r²SCAN+rVV10": -2.58, "r²SCAN": -2.68, "PBEsol": -2.69, "LDA": -2.57, "HSE06": -2.81}, "e15_C_per_m2": {"r²SCAN+rVV10": -0.29, "r²SCAN": -0.36, "PBEsol": -0.27, "LDA": -0.16, "HSE06": -0.46}, "e24_C_per_m2": {"r²SCAN+rVV10": 0.62, "r²SCAN": 0.6, "PBEsol": 0.66, "LDA": 0.71, "HSE06": 0.5}, "d33_pm_per_V": {"r²SCAN+rVV10": -2.4, "r²SCAN": -2.0, "PBEsol": -3.4, "LDA": -4.5, "HSE06": -2.8}, "d31_pm_per_V": {"r²SCAN+rVV10": -2.7, "r²SCAN": -3.7, "PBEsol": -1.7, "LDA": 0.8, "HSE06": -2.3}, "d32_pm_per_V": {"r²SCAN+rVV10": -7.4, "r²SCAN": -7.6, "PBEsol": -8.3, "LDA": -8.1, "HSE06": -8.2}, "d15_pm_per_V": {"r²SCAN+rVV10": -4.4, "r²SCAN": -6.4, "PBEsol": -4.7, "LDA": -2.2, "HSE06": -10.0}, "d24_pm_per_V": {"r²SCAN+rVV10": 8.6, "r²SCAN": 8.6, "PBEsol": 10.0, "LDA": 10.1, "HSE06": 7.2}, "d33f_pm_per_V": {"r²SCAN+rVV10": -5.35, "r²SCAN": -5.22, "PBEsol": -6.35, "LDA": -6.58, "HSE06": -5.68}, "C11_C22_C33_GPa": {"r²SCAN+rVV10": [300, 282, 304], "r²SCAN": [276, 281, 303], "PBEsol": [286, 269, 287], "LDA": [324, 283, 299], "HSE06": [265, 288, 307]}, "C23_C13_C12_GPa": {"r²SCAN+rVV10": [92, 85, 104], "r²SCAN": [90, 79, 97], "PBEsol": [85, 85, 103], "LDA": [91, 102, 123], "HSE06": [88, 76, 98]}, "C44_C55_C66_GPa": {"r²SCAN+rVV10": [74, 69, 87], "r²SCAN": [71, 60, 81], "PBEsol": [68, 62, 80], "LDA": [72, 72, 88], "HSE06": [73, 51, 80]}, "Hill_bulk_and_shear_moduli_GPa": {"r²SCAN+rVV10": [160, 85], "r²SCAN": [154, 80], "PBEsol": [154, 78], "LDA": [170, 85], "HSE06": [153, 78]}, "gap_eV": {"r²SCAN+rVV10": 3.19, "r²SCAN": 3.24, "PBEsol": 2.75, "LDA": 2.71, "HSE06": 4.02}, "lattice_constants_A": {"r²SCAN+rVV10": [5.319, 5.052, 5.146], "r²SCAN": [5.338, 5.07, 5.164], "PBEsol": [5.304, 5.047, 5.138], "LDA": [5.256, 5.007, 5.094], "HSE06": [5.324, 5.061, 5.152]}, "what_explains_them_in_r²SCAN+rVV10": {"volume_per_cation_site_A3": 34.57, "density_g_per_cm3": 6.369, "by_element": {"Pb": {"coordination": 5.7, "bond_A": 2.427, "bader_charge_e": 1.36, "mean_born_charge_e": 3.39, "shift_against_O_pm_per_MV_per_cm": 1.55, "shift_against_O_pm_per_percent_of_strain": -2.92}, "Zr": {"coordination": 6.4, "bond_A": 2.134, "bader_charge_e": 2.68, "mean_born_charge_e": 5.37, "shift_against_O_pm_per_MV_per_cm": 1.19, "shift_against_O_pm_per_percent_of_strain": -1.23}, "O": {"coordination": 3.2, "bond_A": 2.14, "bader_charge_e": -1.34, "mean_born_charge_e": -2.72}}, "largest_shear_stress_that_the_held_shape_leaves_GPa": 0.4, "anions'_mean_polar_shift_A": 0.276, "vacancies'_and_guest_anions'_sites": [{"what": "anion vacancy", "bonded_sites": ["Pb", "Zr", "Zr"], "nearest_dopant_A": 2.0, "nearest_vacancy_A": 2.9}, {"what": "anion vacancy", "bonded_sites": ["Pb", "Zr", "Zr"], "nearest_dopant_A": 2.0, "nearest_vacancy_A": 2.9}, {"what": "anion vacancy", "bonded_sites": ["Pb", "Zr", "Zr"], "nearest_dopant_A": 2.0, "nearest_vacancy_A": 7.0}], "effective_polar_frequency_per_cm": 283, "ions'_part_of_the_permittivity_33": {"linear": 27.5, "between fields of ±1 MV/cm": 27.7}, "with_the_ions_clamped": {"e33_C_per_m2": 0.63, "C33_GPa": 384}, "ions'_part_of_e33_C_per_m2": {"linear": -2.28, "between strains of ±0.5%": -2.29}}}, "tetragonal (P4₂/nmc)": {"mean_static_permittivity": {"r²SCAN+rVV10": 31.1, "r²SCAN": 32.6, "PBEsol": 32.7, "LDA": 38.0, "HSE06": 31.6}, "static_permittivity's_principal_values": {"r²SCAN+rVV10": [26.1, 31.4, 35.9], "r²SCAN": [26.7, 33.0, 38.2], "PBEsol": [27.7, 33.1, 37.3], "LDA": [27.7, 30.9, 55.4], "HSE06": [26.1, 31.7, 36.9]}, "mean_optical_permittivity": {"r²SCAN+rVV10": 5.22, "r²SCAN": 5.19, "PBEsol": 5.71, "LDA": 5.71, "HSE06": 4.83}, "Hill_bulk_and_shear_moduli_GPa": {"r²SCAN+rVV10": [192, 75]}, "gap_eV": {"r²SCAN+rVV10": 3.47, "r²SCAN": 3.53, "PBEsol": 3.09, "LDA": 3.03, "HSE06": 4.28}, "lattice_constants_A": {"r²SCAN+rVV10": [5.135, 5.198, 5.133], "r²SCAN": [5.147, 5.219, 5.145], "PBEsol": [5.123, 5.181, 5.123], "LDA": [5.084, 5.127, 5.083], "HSE06": [5.131, 5.201, 5.129]}, "share_of_Hf_and_Zr_with_eight_bonds_of_those_that_vacancies_allow": {"r²SCAN+rVV10": 0.39, "r²SCAN": 0.33, "PBEsol": 0.33, "LDA": 0.5, "HSE06": 0.33}, "what_explains_them_in_r²SCAN+rVV10": {"volume_per_cation_site_A3": 34.25, "density_g_per_cm3": 6.428, "by_element": {"Pb": {"coordination": 6.0, "bond_A": 2.441, "bader_charge_e": 1.4, "mean_born_charge_e": 3.45, "shift_against_O_pm_per_MV_per_cm": 1.42}, "Zr": {"coordination": 6.6, "bond_A": 2.15, "bader_charge_e": 2.69, "mean_born_charge_e": 5.42, "shift_against_O_pm_per_MV_per_cm": 1.16}, "O": {"coordination": 3.4, "bond_A": 2.158, "bader_charge_e": -1.35, "mean_born_charge_e": -2.75}}, "largest_shear_stress_that_the_held_shape_leaves_GPa": 1.8, "anions'_mean_tetragonal_shift_along_a_b_c_A": [0.02, 0.22, 0.04], "vacancies'_and_guest_anions'_sites": [{"what": "anion vacancy", "bonded_sites": ["Pb", "Pb", "Zr", "Zr"], "nearest_dopant_A": 2.1, "nearest_vacancy_A": 3.3}, {"what": "anion vacancy", "bonded_sites": ["Pb", "Zr", "Zr", "Zr"], "nearest_dopant_A": 2.1, "nearest_vacancy_A": 3.3}, {"what": "anion vacancy", "bonded_sites": ["Pb", "Zr", "Zr", "Zr"], "nearest_dopant_A": 2.1, "nearest_vacancy_A": 6.3}], "effective_polar_frequency_per_cm": 264, "ions'_part_of_the_permittivity_33": {"linear": 28.6, "between fields of ±1 MV/cm": 28.8}}}, "monoclinic (P2₁/c)": {"mean_static_permittivity": {"r²SCAN+rVV10": 21.8, "r²SCAN": 22.2, "PBEsol": 22.7, "LDA": 21.4, "HSE06": 21.5}, "static_permittivity's_principal_values": {"r²SCAN+rVV10": [18.6, 23.2, 23.6], "r²SCAN": [18.9, 23.8, 24.0], "PBEsol": [19.3, 24.3, 24.7], "LDA": [18.3, 22.6, 23.5], "HSE06": [18.6, 22.7, 23.1]}, "mean_optical_permittivity": {"r²SCAN+rVV10": 5.12, "r²SCAN": 5.05, "PBEsol": 5.56, "LDA": 5.58, "HSE06": 4.68}, "Hill_bulk_and_shear_moduli_GPa": {"r²SCAN+rVV10": [131, 79]}, "gap_eV": {"r²SCAN+rVV10": 3.19, "r²SCAN": 3.23, "PBEsol": 2.78, "LDA": 2.75, "HSE06": 3.94}, "lattice_constants_A": {"r²SCAN+rVV10": [5.292, 5.08, 5.283], "r²SCAN": [5.338, 5.117, 5.281], "PBEsol": [5.305, 5.091, 5.262], "LDA": [5.241, 5.037, 5.23], "HSE06": [5.342, 5.125, 5.253]}, "what_explains_them_in_r²SCAN+rVV10": {"angles_deg": [90.0, 90.0, 97.8], "volume_per_cation_site_A3": 35.18, "density_g_per_cm3": 6.259, "by_element": {"Pb": {"coordination": 5.2, "bond_A": 2.396, "bader_charge_e": 1.36, "mean_born_charge_e": 3.35, "shift_against_O_pm_per_MV_per_cm": 1.21}, "Zr": {"coordination": 6.4, "bond_A": 2.133, "bader_charge_e": 2.67, "mean_born_charge_e": 5.32, "shift_against_O_pm_per_MV_per_cm": 0.63}, "O": {"coordination": 3.3, "bond_A": 2.14, "bader_charge_e": -1.34, "mean_born_charge_e": -2.69}}, "largest_shear_stress_that_the_held_shape_leaves_GPa": 0.3, "vacancies'_and_guest_anions'_sites": [{"what": "anion vacancy", "bonded_sites": ["Pb", "Zr", "Zr"], "nearest_dopant_A": 2.1, "nearest_vacancy_A": 2.8}, {"what": "anion vacancy", "bonded_sites": ["Pb", "Zr", "Zr"], "nearest_dopant_A": 2.1, "nearest_vacancy_A": 2.8}, {"what": "anion vacancy", "bonded_sites": ["Pb", "Zr", "Zr"], "nearest_dopant_A": 2.1, "nearest_vacancy_A": 7.5}], "effective_polar_frequency_per_cm": 324, "ions'_part_of_the_permittivity_33": {"linear": 18.0, "between fields of ±1 MV/cm": 18.0}}}}, "changes": {"from": "ZrO2, stress-free", "the polar phase's mean static permittivity": {"r²SCAN+rVV10": 2.5, "r²SCAN": 3.1, "PBEsol": 3.2, "LDA": 2.9, "HSE06": 4.1, "methods_agree_on_the_sign": "yes"}, "the polar phase's e33, in C/m²": {"r²SCAN+rVV10": 0.01, "r²SCAN": -0.12, "PBEsol": -0.28, "LDA": -0.2, "HSE06": -0.3, "methods_agree_on_the_sign": "too close to tell"}, "the polar phase's d33 with its plane clamped, in pm/V": {"r²SCAN+rVV10": -0.92, "r²SCAN": -1.32, "PBEsol": -2.06, "LDA": -1.82, "HSE06": -2.12, "methods_agree_on_the_sign": "yes"}, "the tetragonal phase's mean static permittivity": {"r²SCAN+rVV10": -17.6, "r²SCAN": -24.2, "PBEsol": -18.8, "LDA": -2.2, "HSE06": -20.7, "methods_agree_on_the_sign": "yes"}, "the monoclinic phase's mean static permittivity": {"r²SCAN+rVV10": 2.0, "r²SCAN": 2.1, "PBEsol": 2.1, "LDA": 1.9, "HSE06": 2.3, "methods_agree_on_the_sign": "yes"}}, "r²SCAN+rVV10_structure_of_the_polar_phase": {"cell_A": [[10.638, 0.0, 0.0], [0.0, 10.104, 0.0], [0.0, 0.0, 10.292]], "fractional_positions": {"Pb": "0.0047 0.0259 0.0027; 0.7499 0.5105 0.7549; 0.5003 0.5117 0.5006", "Zr": "0.9868 0.9898 0.5013; 0.0135 0.7555 0.7522; 0.0190 0.7532 0.2463; 0.9830 0.4806 0.9981; 0.9811 0.4899 0.5021; 0.0097 0.2587 0.7464; 0.0125 0.2630 0.2672; 0.7616 0.9813 0.7431; 0.7662 0.9951 0.2496; 0.7462 0.7644 0.0143; 0.7495 0.7594 0.4825; 0.7674 0.4844 0.2520; 0.7287 0.2538 0.9989; 0.7352 0.2508 0.5031; 0.4841 0.9921 0.0001; 0.4793 0.9858 0.4936; 0.4926 0.7673 0.7598; 0.5163 0.7568 0.2416; 0.4879 0.4876 0.0051; 0.5135 0.2505 0.7480; 0.5148 0.2586 0.2549; 0.2570 0.9901 0.7504; 0.2642 0.9856 0.2521; 0.2309 0.7495 0.9992; 0.2273 0.7543 0.4990; 0.2642 0.4880 0.7460; 0.2651 0.4863 0.2442; 0.2489 0.2606 0.9901; 0.2382 0.2588 0.5009", "O": "0.8487 0.8342 0.8595; 0.8872 0.8474 0.6170; 0.8713 0.8567 0.3681; 0.8862 0.8498 0.1241; 0.9498 0.5846 0.8250; 0.8028 0.5821 0.5415; 0.9330 0.5856 0.3167; 0.8159 0.5836 0.0645; 0.8708 0.3360 0.8823; 0.8856 0.3541 0.6239; 0.8684 0.3495 0.3795; 0.8868 0.3498 0.1315; 0.9264 0.0794 0.7917; 0.8109 0.0741 0.5605; 0.9335 0.0902 0.3187; 0.8033 0.0927 0.0799; 0.6097 0.8734 0.8782; 0.6334 0.8346 0.6291; 0.6151 0.8867 0.3783; 0.6362 0.8933 0.1279; 0.6817 0.6567 0.3107; 0.5725 0.6599 0.0548; 0.6001 0.3700 0.8867; 0.6385 0.3603 0.6330; 0.6264 0.3830 0.3727; 0.6340 0.3909 0.1279; 0.6750 0.1354 0.8348; 0.5730 0.1257 0.5878; 0.6750 0.1495 0.3285; 0.5567 0.1535 0.0810; 0.3588 0.8556 0.8754; 0.3818 0.8550 0.6240; 0.3647 0.8450 0.3729; 0.3896 0.8559 0.1206; 0.4545 0.5846 0.8112; 0.3062 0.5972 0.5799; 0.4316 0.5850 0.2811; 0.3124 0.5773 0.0553; 0.3651 0.3596 0.8726; 0.3786 0.3437 0.6271; 0.3639 0.3560 0.3711; 0.3860 0.3492 0.1226; 0.4217 0.0890 0.8288; 0.3123 0.0860 0.5709; 0.4280 0.0883 0.3262; 0.3009 0.0856 0.0709; 0.1142 0.8832 0.8755; 0.1323 0.8916 0.6250; 0.1141 0.8904 0.3754; 0.1468 0.8723 0.1344; 0.1898 0.6569 0.8179; 0.0589 0.6574 0.5701; 0.1831 0.6503 0.3247; 0.0720 0.6406 0.0773; 0.1185 0.3874 0.8758; 0.1335 0.3912 0.6262; 0.1159 0.3942 0.3782; 0.1328 0.3586 0.1233; 0.1733 0.1516 0.8273; 0.0654 0.1602 0.5645; 0.1787 0.1539 0.3165"}}, "notes_on_the_results": {"doubts": ["In every method the tetragonal cell has distorted with the cell's own period, and only 33 to 50% of the Hf and Zr that could have eight bonds keep them. That can halve its permittivity."]}, "run_times": ["one phase's search with PET-MAD, and its r²SCAN+rVV10 relaxations in our DFT code, 6 runs (93 atoms): 1,093 to 6,450 s each on 8 vCPUs (AMD EPYC).", "r²SCAN+rVV10 relaxations and responses to fields and strains, for 3 phases, in our DFT code (93 atoms): 3,844 s on 16 vCPUs (AMD EPYC).", "the phases relaxed again in r²SCAN, in our DFT code, with steps from PET-MAD (93 atoms): 239 s on 8 vCPUs (AMD EPYC).", "r²SCAN relaxations and responses to fields and strains, for 3 phases, in our DFT code (93 atoms): 2,036 s on 16 vCPUs (AMD EPYC).", "the phases relaxed again in PBEsol, in our DFT code, with steps from PET-MAD (93 atoms): 143 s on 8 vCPUs (AMD EPYC).", "PBEsol relaxations and responses to fields and strains, for 3 phases, in our DFT code (93 atoms): 1,352 s on 16 vCPUs (AMD EPYC).", "the phases relaxed again in LDA, in our DFT code, with steps from PET-MAD (93 atoms): 159 s on 8 vCPUs (AMD EPYC).", "LDA relaxations and responses to fields and strains, for 3 phases, in our DFT code (93 atoms): 1,036 s on 16 vCPUs (AMD EPYC).", "HSE06 relaxations and responses to fields and strains, for 3 phases, in our DFT code (93 atoms): 422 s on one H200."]}